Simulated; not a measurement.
{"formula": "Sc4HfAl2", "space_group": "R-3m", "property": "relaxed structure and formation energy", "method": {"name": "r²SCAN", "program": "dft", "known_error": "On alloys and other crystals with few anions or none in our tests, it missed measured formation enthalpies by 0.05 eV per atom and volumes by 1.5% on average. Its competing phases and elements may have used any of our builds. Put on one zero, their energies agreed within 0.13 meV per atom in nine of ten, but about one magnetic run in fifty ended in another state."}, "notes": ["A learned potential took the relaxation's first steps, and DFT finished it. No distortion of lower symmetry was looked for, except any that an order of spins or orbitals brings, so the crystal may be unstable against one.", "The values with spin–orbit coupling rest on a further run, with no atom moved and the spins started along c. All the others leave it out.", "The hull is built from a list of measured and predicted phases of these elements, in the same method. Most of those were relaxed by a learned potential and then loosely by DFT, which in a few left the potential's cell as it was.", "In our tests the cohesive energies of 22 transition metals missed by 0.4 eV per atom on average, and a compound carries its elements' errors in proportion.", "The states at the Fermi level are averaged over about 0.1 eV.", "A label such as Sc1 counts that element's sites, in the structure's order.", "The formation energy is relative to hcp Sc (ferromagnetic in r²SCAN, unlike the real metal; the moments lower that metal by about 40 meV per Sc atom), hcp Hf and fcc Al.", "Our list of phases has no other structure of this formula, so none was compared."], "caution": "Some of these results are doubtful; see the notes after them.", "structure": {"cell": {"a": 4.853, "c": 22.09}, "sites": [["Sc", "6c", 0, 0, 0.1349], ["Sc", "6c", 0, 0, 0.407], ["Hf", "3a", 0, 0, 0], ["Al", "6c", 0, 0, 0.2713]], "relaxed_in": "r²SCAN", "before_relaxation": {"source": "a calculated one from the Alexandria database", "space_group": "R-3m", "cell": {"a": 4.865, "c": 22.017}, "sites": [["Sc", "6c", 0, 0, 0.1347], ["Sc", "6c", 0, 0, 0.4071], ["Hf", "3a", 0, 0, 0], ["Al", "6c", 0, 0, 0.271]]}}, "values": {"formation_energy_eV_per_atom": -0.236, "energy_above_hull_meV_per_atom": 88, "cohesive_energy_eV_per_atom": 4.47, "band_gap_eV": 0.0, "states_at_fermi_level_per_eV_per_atom": 0.87, "unenhanced_sommerfeld_coefficient_mJ_per_K2_per_mol_of_atoms": 2.06, "density_g_per_cm3": 4.56, "volume_Å3_per_atom": 21.45, "magnetic_order": "antiferromagnetic", "kind_of_order_is_decided_in_this_method": true, "net_moment_μB_per_formula_unit": 0.0, "formation_energy_with_spin_orbit_eV_per_atom": -0.235, "band_gap_with_spin_orbit_eV": 0.0, "states_at_fermi_level_with_spin_orbit_per_eV_per_atom": 0.88, "dimensions_of_bonding": 3, "is_polar": false, "nearest_neighbours_Å": {"Sc–Al": 2.81, "Sc–Hf": 2.98}, "neighbours": {"Sc1": "1 Hf at 2.98 Å, 4 Al (1 at 3.01 and 3 at 3.23 Å) and 6 Sc (3 at 3.11 and 3 at 3.13 Å)", "Sc2": "4 Al (3 at 2.81 and 1 at 3.00 Å), 3 Sc at 3.11 Å and 3 Hf at 3.24 Å", "Hf": "8 Sc (2 at 2.98 and 6 at 3.24 Å) and 6 Al at 3.12 Å", "Al": "8 Sc at 2.81 to 3.23 Å and 3 Hf at 3.12 Å"}, "shortest_distances_of_other_pairs_Å": {"Al–Al": 3.92}, "lowest_mixture_of_other_formulas": [{"formula": "Sc3Al", "space_group": "P6_3/mmc", "share_of_atoms": 0.76, "formation_energy_eV_per_atom": -0.295, "structure_is_from": "the Materials Project"}, {"formula": "Hf4Al3", "space_group": "P6/mmm", "share_of_atoms": 0.223, "formation_energy_eV_per_atom": -0.446, "structure_is_from": "the Materials Project"}, {"formula": "ScHf15", "space_group": "P-6m2", "share_of_atoms": 0.016, "formation_energy_eV_per_atom": -0.004, "structure_is_by_analogy": true}], "energy_above_that_mixture_meV_per_atom": 88}, "notes_on_the_results": {"notes": ["Only some starts reach its moments, and DFT often gives such a metal moments that the real one lacks, so this one's may not be real."]}, "run_times": {"relaxation_and_ground_state": ["The learned potential PET-MAD, first guess at the structure, which DFT may not use (7 atoms): 11 s on 4 vCPUs (Intel Xeon).", "r²SCAN single point, 14 runs (7 atoms): from 11 s (320 k-points, light settings) to 50 s (320 k-points, spin-polarised, light settings) on 4 vCPUs (Intel Xeon), summing to 5.3 min.", "r²SCAN single point, 8 runs (spin-polarised): from 8 s (14 atoms, 169 k-points, light settings) to 53 s (14 atoms, 392 k-points) on 16 vCPUs, summing to 3.6 min.", "r²SCAN relaxation, 7 runs: from 12 s (7 atoms, 700 k-points, 4 steps) to 59 s (7 atoms, 784 k-points, spin-polarised, 4 steps) on 16 vCPUs, summing to 3.6 min.", "r²SCAN single point with band energies (14 atoms, 392 k-points, bands at 88 k-points, spin-polarised): 40 s on 16 vCPUs (Intel Xeon).", "r²SCAN single point with density of states (14 atoms, 100 k-points, 800-point k-mesh for the density of states, spin-polarised): 47 s on 16 vCPUs (Intel Xeon).", "r²SCAN+SOC single point with density of states (14 atoms, 100 k-points, 800-point k-mesh for the density of states): 55 s on 16 vCPUs (AMD EPYC).", "Together these used 2.9 vCPU-hours."]}}